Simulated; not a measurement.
{"formula": "ZnSb2O6", "space_group": "P4_2/mnm", "property": "point defect", "of": {"defect": "Al on Zn's site"}, "method": {"name": "HSE06 supercell at one k-point, with the atoms held where r²SCAN left them after a search in PBEsol, and corrected for its size", "program": "VASP 6.6.1, with our DFT code for the band gap and the permittivities, and pydefect 0.10.1 for the correction"}, "notes": ["Charges from +1 to −1 were calculated, in a supercell of 90 atoms whose images lie 10.4 Å apart. There, at one mean-value k-point, away from Γ, VASP relaxed ten defect structures with PBEsol, and then, with r²SCAN, the best at each charge that the defect held. A relaxation stops, often at its first step in the second functional, once it is predicted to gain under 4 meV more in the first or 8 meV in the second, and that gain is counted. One that runs out of steps may have up to 50 meV left. The size correction (after Kumagai and Oba) uses a static permittivity of 10.0 to 12.6 by axis.", "Only the nearest neighbours are listed, so longer bonds may be left out.", "The remaining notes are on the crystal's structure and ground state.", "The gap of an oxide of Zn, Cd, In or tetravalent Sn in r²SCAN is often half the real one."], "caution": "Some of these results are doubtful; see the notes after them.", "structure": {"cell": {"a": 4.682, "c": 9.294}, "sites": [["Zn", "2a", 0, 0, 0], ["Sb", "4e", 0, 0, 0.3322], ["O", "4f", 0.3111, 0.3111, 0], ["O", "8j", 0.3007, 0.3007, 0.3267]], "relaxed_in": "r²SCAN", "starting_structure": "a measured one from the Crystallography Open Database"}, "values": {"host_band_gap_eV": 2.77, "stable_charges": [1, 0], "transition_levels": [{"charges": "+1/0", "above_valence_band_eV": 2.74, "below_conduction_band_eV": 0.03, "kind": "shallow donor"}]}, "ground_state": {"method": "r²SCAN", "program": "our DFT code", "energy_above_hull_meV_per_atom": 0, "magnetic_order": "none"}, "notes_on_the_results": {"notes": ["VASP then ran HSE06 on two of the defect's structures and on the perfect cell, with the atoms held. Those are the states that were stable in r²SCAN or might become so, and the hybrid hasn't tested any other charge. The valence-band top is the perfect cell's highest level, moved by r²SCAN's step from its k-point to the true top, and the gap of 2.8 eV is HSE06's by our DFT code. These values leave out spin–orbit coupling, which hardly changes the ground state's gap.", "As the Fermi level rises through the gap, the defect's charge goes from +1 to 0. (+1/0) is shallow: no deeper state of its electron was found, and a hydrogen-like model with a calculated band mass of 0.25 free-electron masses binds it by roughly 0.025 eV. No negative state was found to be stable in the gap.", "Counting from the valence-band top, the study from r²SCAN's energies, in the same gap, has (+1/0) shallow, about 0.025 eV from the conduction-band bottom by a hydrogen-like model.", "At a charge of +1, it has 6 O at 1.96 Å, where Zn had 6 O at 2.07 Å.", "In HSE06 some of the charge is in a band at a charge of 0, so that state is left out.", "At a charge of −1 the extra electrons spread widely from each of the search's usual starting structures that settled in PBEsol, whose conduction band lies too low. So four distorted starting structures were relaxed again at a k-point where that band lies 0.97 eV higher. None gave a settled structure with those electrons localised in the gap. A DX centre isn't ruled out.", "These further numbers aren't settled. A state at a charge of 0 isn't counted, since some of the charge is in a band. If it is counted, then by HSE06's own states, at +1 and 0, (+1/0) lies 0.52 eV inside the conduction band. The energy of so spread an electron depends on the cell. At its one k-point, the perfect crystal's lowest empty level lies 0.82 eV above the conduction-band bottom, and the electron gains up to 0.13 eV by exchange with itself.", "A shallow level's depth isn't the hybrid's own, since the model takes its mass and permittivity from the study in r²SCAN. HSE06 often makes so wide a gap too narrow, by a few tenths of an eV or, in the widest, by over 2 eV, so levels may lie further from one edge or both than is given, and one just inside the true gap may be missed."], "on_the_method": {"known_error": "Twenty donors' levels were 0.13 eV from measured ones on average, but the eight deeper than 0.1 eV were 0.3 off and the worst 1.2."}}, "run_times": {"this_property": ["Our DFT code, r²SCAN single point (18 atoms, 75 k-points): 7 s on 4 vCPUs (Intel Xeon 6975P-C).", "Our DFT code, HSE06 single point with band energies (18 atoms, 75 k-points, bands at 2 k-points): 68 s on 16 vCPUs (AMD EPYC).", "Our DFT code, r²SCAN single point with band energies (18 atoms, 108 k-points, bands at 4 k-points): 11 s on 4 vCPUs (Intel Xeon Platinum 8488C).", "Our DFT code, r²SCAN DFPT Γ-point phonons, permittivity and Born charges with their ground state (18 atoms, 64 k-points, further k-points of its own for the field's response): 2.4 min on 4 vCPUs (AMD EPYC).", "pydefect, finite-size charge corrections, 12 runs: 2 to 3 s each on 4 vCPUs, summing to 29 s.", "Its runs, timed or not, include those on the perfect crystal, and the semilocal search for the defect's structures."]}}